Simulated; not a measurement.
{"formula": "CaMg8Pd4", "space_group": "I4/mmm", "property": "optical response and colour of a metal", "method": {"name": "r²SCAN", "program": "dft", "known_error": "In our tests on 21 metals, its reflectance near 633 nm missed the measured one by 4 percentage points in the median, but by 19 to 28 in copper, TiN and AuAl₂, and in an earlier test by 38 in VN."}, "notes": ["The spectrum is that of independent particles, without local fields or spin–orbit coupling. The free electrons' damping isn't calculated, but taken as 0.1 eV. The transitions between bands are smeared by 0.1 eV, and their lifetimes, which would smooth peaks and dips, are left out.", "A reflectance is a flat surface's at normal incidence, and the colour is that of its mirror reflection in daylight. They and ε are means over polarisations. The film is free-standing and has that mean ε, and the sunlight is AM1.5G. The sphere is far smaller than the wavelength, and a value for a range is a mean over photon energy.", "The lowest plasmon is taken as the first energy at which ε₁ rises through zero with an ε₂ under 2, or under 5 if that zero is sharp. The strongest peak of energy loss can lie far higher. Over 8 eV ε₁ often grazes zero, so the plasmon can be many eV wide, and another zero could have counted. Its energy hasn't been tested against measurement."], "values": {"unscreened_plasma_energy_of_free_electrons_eV": 5.48, "least_unscreened_plasma_energy_over_polarisations_eV": 4.27, "polarisation_of_plasmon_and_onset": "across c", "lowest_plasmon_eV": 10.3, "interband_onset_eV": null, "reflectance_percent": {"450 nm": 63, "550 nm": 75, "633 nm": 77, "650 nm": 77}, "permittivity_at_633_nm": {"ε1": -13, "ε2": 11}, "interband_ε2": {"0.5 eV": 109, "0.75 eV": 43, "1 eV": 24, "1.25 eV": 18, "1.5 eV": 13, "2 eV": 10, "3 eV": 5.2, "5 eV": 3.5}, "plasmonic_quality_−ε1/ε2_at_633_nm": 1.2, "colour_CIELAB": {"L*": 89, "a*": -2, "b*": 9, "C*": 9}, "sunlight_absorbed_by_an_opaque_piece_percent": 24, "daylight_through_a_10_nm_film_percent": 38, "width_of_hyperbolic_range_eV": 0.0, "absorption_of_a_small_sphere_in_water_um2_per_um3": {"400 to 700 nm": 30, "700 to 1350 nm": 3.1}, "mean_interband_ε2_from_800_to_2500_nm": 34}, "structure": {"cell": {"a": 9.388, "c": 5.662}, "sites": [["Ca", "2a", 0, 0, 0], ["Mg", "8i", 0.3349, 0, 0], ["Mg", "8j", 0.2767, 0.5, 0], ["Pd", "8f", 0.25, 0.25, 0.25]], "relaxed_in": "r²SCAN", "starting_structure": "a calculated one from the Alexandria database"}, "ground_state": {"method": "r²SCAN", "program": "dft", "energy_above_hull_meV_per_atom": 29, "magnetic_order": "none"}, "notes_on_the_results": {"notes": ["The free electrons' plasma energy is 5.48 eV (6.0 across c and 4.3 along c). The plasmon is given for light polarised across c, where the crystal conducts best. With the transitions between bands, the lowest plasmon lies at 10.30 eV, where that polarisation's ε₁ rises through zero and ε₂, with the free electrons' part, is 1.0.", "For light polarised across c, the ε₂ of the transitions between bands is already over 1 at 0.3 eV, the lowest energy that is looked at, so no onset is given. A clear window, in which it stays under 1 just above the plasmon, is looked for only where the plasmon lies under 5 eV.", "At 633 nm, by axis, ε is −16 + 6.1i across c and −7.8 + 21i along c. Depending on the polarisation, it reflects 84% across c and 62% along c, a contrast of 22 points.", "The absorption of a small sphere of it in water has no strong, clear peak between 0.5 and 5 eV, but rises to 135 μm² per μm³ by 5 eV. The sphere's plasmon needs ε₁ near −3.5 and a small ε₂."]}, "run_times": {"this_property": ["r²SCAN single point with independent-particle optics (13 atoms, 256 k-points, 128-point k-mesh for the optics, 181 bands, k·p interpolation between the k-points): 1.7 min on 4 vCPUs (AMD EPYC)."]}}